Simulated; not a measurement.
{"title": "The residual resistivity of amorphous Os2Al3", "composition, at.%": {"Os": 40.0, "Al": 60.0}, "the perfect crystal": "Os2Al3 (Os2Al3 type), I4/mmm (139)", "series": ["The residual resistivity of amorphous Os–Al", "The residual resistivity of Os2Al3 (Os2Al3 type) as it loses its order", "The residual resistivity of amorphous aluminides"], "method": "The Kubo–Greenwood formula, summed by our own script on the levels and velocities of plane-wave PAW DFT in VASP 6.6.1, in r²SCAN, PBEsol and LDA, all on structures that PBEsol relaxed at 400 eV on 2×2×2 k-points. Each method has one self-consistent run on each cell, on 8 other inequivalent k-points, at 400 eV, with a Gaussian smearing of 0.1 eV and the PBE PAW datasets Al and Os. The runs have no spin, and no moments were tried. A periodic cell conducts perfectly by itself, so each one's conductivity, as a mean over directions, was summed with an added scattering rate η of 0.1 to 0.5 eV (a Lorentzian's half width), and fitted to 1/(ρ + aη) + cη. The result is the cells' mean ρ, and the extrapolation is our own. The atoms are at rest, so it leaves out phonons, as well as grain boundaries, surfaces, spin–orbit coupling and localisation beyond the cell.", "structures found by": "Three glasses of 140 atoms in a cube were quenched on the learned potential PET-MAD-XS, which has no spin, with every mass set to 40 u. Each random packing was held at 4200 K for 4 ps, cooled to 1260 K at a fixed volume, in 5 or 20 ps, and then further at zero pressure. The learned potential PET-MAD relaxed its atoms, and PBEsol then relaxed those and its volume. That is a far faster quench than any real one, and a deposited film may be less dense, differently ordered, partly crystalline or of several phases.", "our tests": "We haven't tested the size of the glass's cell, or the speed of its quench.", "lab check": "This method missed its lab check on glasses. r²SCAN (or PBEsol, for one with moments) was off by a factor of 1.5 on average, where our limit for passing is 1.35, against the measured resistivities of 14 amorphous alloys of transition metals with Si, Al or N. It was too low for 12 of them, and sevenfold too low for the richest in Si. It also put two of Ti with Si in the wrong order, among three pairs that differ only in composition. All were of two elements, only one had N, and none had Cu, Ru, Rh, Ir, B, C, O or two transition metals.", "doubts": ["Some of these results are doubtful; see the notes after them."], "results": {"r²SCAN": {"the residual resistivity, in µΩ·cm": 319, "the same from each cell alone, µΩ·cm": [305, 307, 345], "the same from η of 0.2 to 0.6 eV, µΩ·cm": 313, "states at the Fermi level, per eV and atom": 0.41, "energy over the perfect crystal, eV per atom": 0.35}, "PBEsol": {"the residual resistivity, in µΩ·cm": 294, "the same from each cell alone, µΩ·cm": [281, 287, 314], "the same from η of 0.2 to 0.6 eV, µΩ·cm": 289, "states at the Fermi level, per eV and atom": 0.45, "the perfect crystal's states there": 0.36, "energy over the perfect crystal, eV per atom": 0.312}, "LDA": {"the residual resistivity, in µΩ·cm": 289, "the same from each cell alone, µΩ·cm": [276, 284, 309], "the same from η of 0.2 to 0.6 eV, µΩ·cm": 285, "states at the Fermi level, per eV and atom": 0.45, "the perfect crystal's states there": 0.35, "energy over the perfect crystal, eV per atom": 0.316}}, "the methods' range, as % of their mean": 10, "each element's rough share of the states at the Fermi level within the atoms' spheres, in r²SCAN, %": {"Os": 92, "Al": 8}, "the relaxed cells, in PBEsol": {"density, g/cm³": 10.3, "the perfect crystal's density, g/cm³": 11.2, "swelling over the perfect crystal with as many atoms, % by volume (unsure by 0.5 points or more)": 8.9, "shortest and typical distance from an atom of the first element to the nearest of the second, Å": {"Os–Os": [2.45, 2.69], "Os–Al": [2.38, 2.48], "Al–Al": [2.41, 2.63]}}, "the first cell": {"vectors, Å": [[12.797, 0.0, 0.0], [0.0, 12.797, 0.0], [0.0, 0.0, 12.797]], "atoms, Å": [["Al", 5.07, 10.86, 9.9], ["Al", 8.04, 0.77, 11.62], ["Al", 8.0, 11.47, 9.22], ["Al", 8.58, 2.71, 6.68], ["Al", 1.59, 5.51, 3.15], ["Al", 0.68, 6.65, 0.99], ["Al", 2.13, 2.85, 4.61], ["Al", 7.19, 12.27, 3.19], ["Al", 8.28, 2.52, 3.41], ["Al", 6.32, 4.33, 0.62], ["Al", 5.93, 10.81, 1.24], ["Al", 11.21, 0.57, 9.63], ["Al", 11.1, 7.12, 12.35], ["Al", 10.35, 4.54, 6.06], ["Al", 11.89, 0.31, 2.08], ["Al", 9.82, 6.95, 7.35], ["Al", 2.32, 12.14, 8.75], ["Al", 12.12, 3.61, 11.53], ["Al", 6.26, 8.77, 11.52], ["Al", 10.5, 0.88, 12.69], ["Al", 4.54, 7.57, 9.75], ["Al", 11.06, 3.11, 8.96], ["Al", 0.83, 9.65, 8.64], ["Al", 7.21, 3.18, 9.23], ["Al", 6.67, 5.97, 9.02], ["Al", 12.09, 2.14, 6.35], ["Al", 6.38, 4.64, 4.49], ["Al", 3.15, 7.94, 2.83], ["Al", 2.3, 8.54, 0.07], ["Al", 6.06, 2.57, 11.57], ["Al", 2.5, 12.74, 3.99], ["Al", 7.8, 5.6, 6.46], ["Al", 3.42, 11.29, 6.05], ["Al", 0.65, 3.84, 7.72], ["Al", 8.92, 9.59, 11.29], ["Al", 10.22, 9.49, 1.51], ["Al", 10.38, 2.74, 1.66], ["Al", 2.84, 5.33, 8.82], ["Al", 8.72, 11.62, 0.62], ["Al", 1.27, 10.79, 1.73], ["Al", 11.29, 7.64, 9.43], ["Al", 4.25, 6.27, 4.77], ["Al", 0.33, 5.7, 10.12], ["Al", 10.94, 8.74, 4.41], ["Al", 8.76, 6.99, 10.04], ["Al", 2.69, 6.09, 11.42], ["Al", 1.73, 1.13, 1.87], ["Al", 5.79, 10.24, 7.05], ["Al", 1.65, 9.25, 6.28], ["Al", 0.27, 8.91, 11.17], ["Al", 7.94, 5.75, 2.76], ["Al", 12.6, 3.4, 2.86], ["Al", 2.4, 5.0, 6.11], ["Al", 4.65, 10.93, 3.64], ["Al", 8.4, 8.65, 6.05], ["Al", 5.34, 2.43, 7.6], ["Al", 9.88, 0.23, 7.25], ["Al", 1.84, 3.23, 10.23], ["Al", 9.28, 3.11, 11.06], ["Al", 11.94, 6.67, 5.67], ["Al", 0.4, 11.48, 5.12], ["Al", 9.26, 10.98, 4.0], ["Al", 4.8, 5.07, 7.23], ["Al", 1.58, 0.9, 6.48], ["Al", 8.35, 8.4, 3.18], ["Al", 1.55, 4.04, 0.49], ["Al", 2.61, 10.0, 10.47], ["Al", 5.74, 8.5, 2.88], ["Al", 4.42, 1.96, 1.12], ["Al", 5.78, 7.65, 7.01], ["Al", 11.79, 10.93, 12.3], ["Al", 9.33, 4.92, 0.24], ["Al", 3.85, 1.58, 9.87], ["Al", 10.42, 4.81, 3.34], ["Al", 12.55, 12.07, 7.62], ["Al", 4.9, 0.86, 3.43], ["Al", 11.02, 10.52, 9.19], ["Al", 0.49, 1.03, 11.26], ["Al", 10.98, 0.11, 4.63], ["Al", 3.93, 4.25, 2.71], ["Al", 0.84, 6.91, 7.61], ["Al", 7.5, 6.83, 0.33], ["Al", 2.18, 11.95, 12.12], ["Al", 0.46, 8.74, 3.21], ["Os", 11.7, 10.86, 3.2], ["Os", 6.9, 10.02, 4.42], ["Os", 7.6, 5.0, 11.14], ["Os", 6.7, 8.88, 9.05], ["Os", 8.54, 0.52, 5.15], ["Os", 6.0, 2.97, 2.69], ["Os", 3.12, 6.0, 1.03], ["Os", 4.33, 3.61, 5.21], ["Os", 12.52, 8.93, 0.82], ["Os", 10.63, 5.32, 10.65], ["Os", 3.27, 7.24, 7.22], ["Os", 8.12, 2.54, 0.59], ["Os", 7.18, 0.59, 7.49], ["Os", 9.38, 0.45, 2.42], ["Os", 9.2, 9.08, 8.56], ["Os", 2.68, 1.69, 12.29], ["Os", 9.5, 6.71, 4.73], ["Os", 4.75, 12.47, 7.9], ["Os", 0.36, 1.28, 4.13], ["Os", 9.85, 11.89, 11.05], ["Os", 2.94, 2.9, 7.83], ["Os", 3.85, 3.87, 12.03], ["Os", 4.21, 10.37, 12.32], ["Os", 9.0, 4.71, 8.45], ["Os", 6.73, 7.09, 4.73], ["Os", 6.18, 0.59, 9.9], ["Os", 10.53, 2.57, 4.47], ["Os", 0.14, 4.42, 5.11], ["Os", 6.46, 0.51, 1.07], ["Os", 7.84, 9.22, 0.77], ["Os", 4.72, 0.14, 11.99], ["Os", 5.0, 4.2, 9.69], ["Os", 1.7, 7.21, 4.9], ["Os", 6.42, 2.07, 5.3], ["Os", 2.04, 7.65, 9.7], ["Os", 8.16, 11.1, 6.59], ["Os", 12.68, 2.16, 0.6], ["Os", 4.29, 8.76, 5.21], ["Os", 2.27, 10.17, 4.01], ["Os", 3.93, 1.06, 5.82], ["Os", 5.56, 6.09, 2.19], ["Os", 3.52, 12.15, 1.69], ["Os", 10.75, 10.81, 6.24], ["Os", 12.1, 6.62, 3.19], ["Os", 3.47, 9.73, 8.11], ["Os", 6.92, 11.28, 11.62], ["Os", 5.2, 6.08, 11.98], ["Os", 4.77, 8.2, 0.65], ["Os", 11.69, 5.45, 8.01], ["Os", 8.95, 1.37, 9.24], ["Os", 6.03, 12.3, 5.44], ["Os", 11.72, 4.9, 0.95], ["Os", 11.85, 8.74, 7.12], ["Os", 9.89, 6.95, 1.78], ["Os", 0.49, 1.49, 8.66], ["Os", 0.29, 11.54, 10.19]]}, "notes_on_the_results": {"doubts": ["Above about 300 µΩ·cm, localisation and the functionals' too small gaps matter, so the true value may be far higher.", "A glass began to crystallise in its first quench, and was cooled again faster."]}, "run_times": ["melting and quenching, on the learned potential PET-MAD-XS, 3 runs (140 atoms): 669 to 1,415 s each on 4 vCPUs (AMD EPYC, Intel Xeon).", "relaxations with the learned potential PET-MAD, and not DFT, 4 runs (140 to 200 atoms): 30 to 102 s each on 4 vCPUs (AMD EPYC).", "PBEsol relaxation, in VASP, 5 runs (140 to 200 atoms): 265 to 1,588 s each on 32 vCPUs (AMD EPYC, Intel Xeon).", "r²SCAN single point with optical matrix elements, in VASP, 6 runs (140 to 200 atoms): 698 to 1,666 s each on 32 vCPUs (AMD EPYC, Intel Xeon).", "PBEsol single point with optical matrix elements, in VASP, 6 runs (140 to 200 atoms): 570 to 1,307 s each on 32 vCPUs (AMD EPYC, Intel Xeon).", "LDA single point with optical matrix elements, in VASP, 6 runs (140 to 200 atoms): 652 to 1,578 s each on 32 vCPUs (AMD EPYC)."]}